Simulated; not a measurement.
{"material": "amorphous Ge₄₄Sb₂₁S₂₃Se₁₂", "nominal_atomic_percent": {"Ge": 44.0, "S": 23.0, "Sb": 21.0, "Se": 12.0}, "how_its_cells_were_made": "A learned potential (a NEP) cooled 6 melts of about 100 atoms (starting temperature 1200 K) at 0.7 K/ps, under 0.3 GPa, and another, PET-MAD, annealed them. VASP, in r²SCAN+rVV10 without spin, then relaxed each glass's atoms and volume at 0 K. The melts were cooled under a load, which was chosen to bring six trial glasses near their measured densities. So fast a quench leaves more disorder than a real glass has, and the composition may really crystallise or unmix.", "cell": "Number 3 of 6. One cell's values scatter about the glass's.", "atoms_in_the_cell": {"Ge": 43, "S": 22, "Sb": 20, "Se": 12}, "structure": {"method": "A learned potential's quench, last relaxed in r²SCAN+rVV10 by our DFT code.", "cubic_cell_side_angstrom": 13.629, "positions_angstrom": {"Ge": [[3.69, 2.2, 9.58], [1.21, 6.95, 6.82], [12.36, 0.39, 2.39], [0.14, 10.55, 6.65], [10.24, 13.06, 8.72], [1.62, 2.09, 3.7], [3.99, 9.42, 12.64], [0.38, 10.72, 9.14], [3.79, 9.15, 9.05], [12.59, 3.69, 0.86], [8.39, 9.45, 3.04], [3.09, 2.5, 13.56], [0.53, 9.88, 12.7], [4.16, 9.31, 6.58], [2.74, 0.84, 1.76], [10.58, 3.69, 12.97], [12.71, 4.33, 8.78], [10.12, 12.95, 2.1], [12.31, 12.33, 9.87], [0.19, 0.6, 9.25], [2.29, 8.98, 3.89], [8.46, 5.19, 4.28], [7.87, 2.51, 10.67], [4.26, 5.57, 11.58], [9.16, 10.82, 1.12], [0.69, 4.3, 10.7], [2.64, 5.45, 9.81], [8.22, 6.98, 2.53], [3.54, 13.46, 8.63], [6.64, 9.82, 6.21], [1.88, 7.61, 9.08], [9.17, 7.6, 7.07], [6.44, 3.8, 5.06], [10.32, 11.45, 5.42], [10.02, 0.27, 12.4], [10.91, 10.18, 13.1], [5.78, 6.68, 7.62], [2.8, 11.33, 9.75], [3.47, 2.23, 5.32], [5.46, 3.45, 10.91], [10.29, 1.65, 7.3], [8.62, 12.89, 10.58], [10.38, 5.46, 8.88]], "S": [[2.19, 8.43, 13.51], [9.4, 13.14, 4.27], [13.22, 1.52, 0.6], [7.08, 7.42, 5.78], [9.92, 7.0, 1.02], [10.2, 9.43, 4.44], [12.37, 12.22, 5.96], [1.59, 0.23, 7.48], [10.95, 2.1, 11.42], [12.54, 8.88, 0.31], [12.48, 2.12, 8.15], [4.51, 3.85, 3.99], [8.34, 3.95, 13.04], [9.34, 3.64, 2.88], [0.29, 4.83, 6.86], [9.07, 0.88, 0.75], [4.9, 0.32, 2.16], [1.41, 4.3, 3.11], [5.42, 9.76, 0.8], [0.12, 8.5, 3.5], [6.63, 10.46, 3.95], [7.22, 1.71, 4.91]], "Sb": [[6.88, 11.68, 13.56], [3.42, 7.0, 5.36], [9.86, 9.1, 10.94], [1.63, 1.89, 11.2], [7.2, 3.43, 1.57], [2.99, 5.18, 0.32], [3.2, 3.96, 7.54], [12.69, 1.86, 4.56], [12.26, 12.42, 12.54], [8.71, 6.91, 12.46], [3.75, 10.85, 2.65], [12.81, 8.23, 5.74], [1.71, 12.06, 0.96], [5.83, 12.72, 7.5], [5.21, 0.26, 4.77], [12.57, 4.5, 3.39], [2.49, 11.22, 5.54], [0.3, 5.55, 13.04], [7.43, 10.55, 10.92], [5.44, 7.98, 10.94]], "Se": [[6.27, 6.0, 1.57], [10.85, 5.66, 11.49], [10.13, 5.52, 5.91], [6.75, 0.47, 9.63], [5.35, 2.06, 12.91], [3.6, 11.71, 11.99], [0.0, 12.07, 2.93], [13.51, 8.55, 10.12], [5.92, 4.12, 7.44], [9.26, 11.19, 7.53], [7.76, 6.84, 9.13], [8.98, 3.4, 8.58]]}}, "density": {"method": "The volume that VASP's r²SCAN+rVV10 gave after the learned potential's quench.", "known_error": "It was about 4% under the measured density in 32 chalcogenide glasses and films.", "g_per_cm3": 4.73}, "thermal_conductivity": {"method": "Calculated by the harmonic theory of Allen and Feldman, in r²SCAN+rVV10 without spin, by our plane-wave PAW DFT code. That relaxed the cell's atoms again at its volume, to 0.003 eV/Å, and found its force constants by perturbation theory, at 300 eV and Γ. They were interpolated to 4×4×4 wavevectors. The long-ranged forces of the Born charges are left out in this cell, where the filled and empty levels at that k-point, which may be a defect's, lie within 0.5 eV, and the levels there are smeared by 0.05 eV. A mode's diffusivity sums its couplings to the others by the heat flux, and we gave that sum's delta function a Gaussian's standard deviation of 0.49 meV, which is four spacings of the lower half of the modes. The modes have Bose–Einstein statistics, and the structure is frozen at every temperature. Anharmonicity, the long free paths of sound waves, any electrons' heat and a film's interfaces are left out.", "known_error": "It usually reads low, and it failed its check on changes. For about 35 chalcogenide glasses and films at room temperature, it gave a median of about 0.75 of the measured value, and 0.6 to 1.15 for eight in ten. Most bulk selenides read about 0.7, as did Ge₂Sb₂Te₅, the best-measured film, while one laboratory's films and two Te-rich glasses mostly read high. It followed the changes among bulk Ge–Ga–Se glasses, but among like tellurides it did worse than assuming none. Other temperatures are unchecked, and many such glasses soften or crystallise below 600 K.", "at_300_k_w_per_m_k": 0.195, "along_x_y_and_z_at_300_k_w_per_m_k": [0.201, 0.194, 0.191], "by_temperature_w_per_m_k": {"100 K": 0.172, "150 K": 0.185, "200 K": 0.191, "250 K": 0.194, "300 K": 0.195, "400 K": 0.197, "500 K": 0.198, "600 K": 0.198}}, "run_times": ["r²SCAN+rVV10 relaxation, perturbation theory and Allen–Feldman sums in our DFT code (97 atoms): 632 s on 16 vCPUs (AMD EPYC)."]}